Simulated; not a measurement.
{"formula": "KDy2Cl7", "space_group": "P2_1/c", "property": "relaxed structure and formation energy", "method": {"name": "r²SCAN+rVV10", "program": "our DFT code"}, "notes": ["The hull is built from a list of measured and predicted phases of these elements, in the same method. Most of those were relaxed by a learned potential and then loosely by DFT, which in a few left the potential's cell as it was.", "A label such as Dy1 counts that element's sites, in the structure's order.", "The formation energy is relative to bcc K, hcp Dy (taken without spin, though weak 5d moments would lower that metal by about 20 meV per atom in r²SCAN with 4f frozen) and Cl₂ molecules.", "Our list of phases has no other structure of this formula, so none was compared.", "Dy is calculated as trivalent, with its 4f electrons held in the core, so their moment and levels are left out. Its PAW file is pslibrary's, regenerated with an added f projector that was set by agreement with VASP.", "Holding 4f in the core leaves false steps in formation energy from one lanthanide to the next. The energy above the hull mostly cancels these steps. A frozen 4f shell overstates the lanthanides' contraction. In our r²SCAN tests against measured cells, insulators' volumes were typically 2% too large with Pr or Nd and 1 to 2% too small with Dy to Tm, against 0.5% too large with Y, La or Lu.", "The gap in r²SCAN+rVV10 is usually too narrow, but the 4f levels that are left out, above all Pr's and Tb's, can really lie inside a wide gap, and make the real one narrower still."], "values": {"formation_energy_eV_per_atom": -2.662, "energy_above_hull_meV_per_atom": 0, "band_gap_eV": 4.95, "gap_is_direct": true, "least_direct_gap_eV": 4.95, "density_g_per_cm3": 3.82, "volume_Å3_per_atom": 26.61, "magnetic_order_without_4f_moments": "none", "dimensions_of_bonding": 3, "is_polar": false, "nearest_neighbours_Å": {"Dy–Cl": 2.66, "K–Cl": 3.12}, "neighbours": {"K": "10 Cl at 3.12 to 3.75 Å [2 more Cl at 4.27 to 4.37 Å]", "Dy1 and Dy2": "7 Cl at 2.66 to 2.77 Å", "Cl1, Cl3 and Cl4": "2 Dy at 2.70 to 2.77 Å (88 to 103° apart) and 2 K (1 at 3.20 to 3.26 and 1 at 3.67 to 3.75 Å)", "Cl2, Cl5 and Cl6": "2 Dy at 2.66 to 2.71 Å (103 to 104° apart) and 1 K at 3.12 to 3.34 Å", "Cl7": "2 Dy at 2.67 and 2.68 Å (91° apart) and 1 K at 3.68 Å"}, "shortest_distances_of_other_pairs_Å": {"Dy–Dy": 3.82}, "lowest_mixture_of_other_formulas": [{"formula": "DyCl3", "space_group": "Cmcm", "share_of_atoms": 0.6, "formation_energy_eV_per_atom": -2.717, "structure_is_from": "the Materials Project"}, {"formula": "K2DyCl5", "space_group": "Pnma", "share_of_atoms": 0.4, "formation_energy_eV_per_atom": -2.576, "structure_is_from": "the Materials Project"}], "energy_above_that_mixture_meV_per_atom": -1}, "measured": ["Measured at an unlisted temperature: a = 6.881 Å, b = 12.621 Å, c = 12.739 Å and β = 89.36° (Meyer, Zeitschrift für anorganische und allgemeine Chemie 491, 217, 1982; COD 1535260). The relaxed volume is 3.8% smaller. In the measured cell, the relaxed fractional coordinates put the farthest atom 0.62 Å from its measured place.", "Measured: volume 27.66 Å³/atom (diffraction)."], "structure": {"cell": {"a": 6.821, "b": 12.524, "c": 12.46, "beta": 89.74}, "sites": [["K", "4e", 0.1987, 0.2094, 0.4591], ["Dy", "4e", 0.2128, 0.5366, 0.2624], ["Dy", "4e", 0.2903, 0.6611, 0.7535], ["Cl", "4e", -0.0068, 0.7087, 0.3198], ["Cl", "4e", 0.0437, 0.5706, 0.6134], ["Cl", "4e", 0.0783, 0.522, 0.8718], ["Cl", "4e", 0.2638, 0.6847, 0.0995], ["Cl", "4e", 0.4369, 0.0667, 0.6215], ["Cl", "4e", 0.4401, 0.0916, 0.885], ["Cl", "4e", 0.4849, 0.6715, 0.335]], "relaxed_in": "r²SCAN+rVV10", "before_relaxation": {"source": "a calculated one from the Materials Project", "space_group": "P2_1/c", "cell": {"a": 6.907, "b": 12.573, "c": 12.825, "beta": 90.54}, "sites": [["K", "4e", 0.2124, 0.2059, 0.4647], ["Dy", "4e", 0.226, 0.5365, 0.2626], ["Dy", "4e", 0.2767, 0.6607, 0.7523], ["Cl", "4e", 0.0047, 0.7026, 0.3252], ["Cl", "4e", 0.0207, 0.5745, 0.6176], ["Cl", "4e", 0.0591, 0.5272, 0.8694], ["Cl", "4e", 0.2511, 0.6852, 0.1035], ["Cl", "4e", 0.4581, 0.0591, 0.6256], ["Cl", "4e", 0.4589, 0.09, 0.8818], ["Cl", "4e", 0.4912, 0.6772, 0.3289]]}}, "notes_on_the_results": {"notes": ["DFT reaches this structure both by itself and after a learned potential has taken the relaxation's first steps. No distortion of lower symmetry was looked for, except any that an order of spins or orbitals brings, so the crystal may be unstable against one.", "Through its 7 Cl, each Dy shares a face with 1 Dy, and edges with 2 Dy. That count leaves out K.", "The relaxed crystal is itself among the listed phases, one from the Materials Project, and the Materials Project or the COD lists a sample in its space group.", "No moments survive from a start with parallel spins.", "The band gap is direct, at Γ."], "on_the_method": {"known_error": "On compounds with a large volume per atom in our tests, it missed measured formation enthalpies by 0.06 eV per atom and volumes by 1.7% on average. Its competing phases and elements may have used any of our builds. Put on one zero, their energies agreed within 0.13 meV per atom in nine of ten, but about one magnetic run in fifty ended in another state."}}, "run_times": {"relaxation_and_ground_state": ["The learned potential PET-OMat, first guess at the structure, which DFT may not use (40 atoms): 11 s on 4 vCPUs (AMD EPYC).", "Our DFT code, r²SCAN+rVV10 single point, 3 runs (40 atoms): from 19 s (45 k-points) to 24 s (8 k-points, spin-polarised) on 16 vCPUs (AMD EPYC), summing to 66 s.", "Our DFT code, r²SCAN+rVV10 relaxation, 3 runs (40 atoms): from 14 s (8 k-points, 2 steps) to 30 s (8 k-points, 6 steps) on 16 vCPUs (AMD EPYC), summing to 62 s.", "Our DFT code, r²SCAN+rVV10 single point with band energies, 2 runs (40 atoms, 8 k-points): 17 s (bands at 5 k-points) and 49 s (bands at 56 k-points) on 16 vCPUs (AMD EPYC).", "Together these used 52 vCPU-minutes."]}}